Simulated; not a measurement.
{"formula": "ScFeIn5", "space_group": "P4/mmm", "property": "Bader charges", "method": {"name": "r²SCAN, with Bader's analysis of the density", "program": "our DFT code", "known_error": "In our tests on over 100 crystals, our DFT code's and VASP's mean charges of an element differed by 0.01 e in the median, and by about 0.3 e at most, in perchlorates, where our DFT code's match a calculation with all the electrons."}, "notes": ["Sites are numbered by element in the order of the structure's list, and are given only where an element's atoms differ by 0.05 e or more.", "A Bader charge is not an oxidation state: in a salt it's usually smaller, and in an alloy it also counts how the atoms share the space.", "Our own script averages the atoms' charges, and gives any maximum of the density on a bond between two like atoms of a non-metal or metalloid to those atoms.", "Electrons between the atoms, as in an electride, count as an atom's unless the density has a maximum there.", "The remaining notes are on the crystal's structure and ground state.", "r²SCAN puts the magnetic metals Cr, Fe and Co too low in energy beside many of their compounds, so one that has been made can seem unstable, most of all where that element is among its competing phases.", "r²SCAN can give a metal moments that are too large, or that the real one lacks, and can choose the wrong order."], "values": {"mean_charges_e": {"Sc": 1.39, "Fe": -0.1, "In": -0.26}, "charges_of_unlike_sites_e": {"In1": -0.47, "In2": -0.21}, "mean_basin_volumes_Å3": {"Sc": 13.2, "Fe": 15.2, "In": 24.8}}, "structure": {"cell": {"a": 4.543, "c": 7.379}, "sites": [["Sc", "1a", 0, 0, 0], ["Fe", "1b", 0, 0, 0.5], ["In", "1c", 0.5, 0.5, 0], ["In", "4i", 0, 0.5, 0.298]], "relaxed_in": "r²SCAN", "starting_structure": "a calculated one from the Alexandria database"}, "ground_state": {"method": "r²SCAN", "program": "our DFT code", "energy_above_hull_meV_per_atom": 43, "magnetic_order": "antiferromagnetic"}, "run_times": {"this_property": ["Our DFT code, r²SCAN single point with Bader charges (14 atoms, 288 k-points, spin-polarised): 25 s on 16 vCPUs (AMD EPYC)."]}}